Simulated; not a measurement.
{"formula": "MnPd2Te2", "space_group": "Ibam", "property": "band gap", "method": {"name": "HSE06, without phonons or spin–orbit coupling", "program": "dft", "known_error": "In our tests HSE06 left no gap in two magnets that are measured to have one of about 1 eV or more."}, "notes": ["The calculation keeps the crystal's symmetry, so it could miss a gap that needs orbitals or charges to order, or atoms to pair.", "Spin–orbit coupling, which is left out, can open a gap in a partly filled 4d or 5d shell.", "The remaining notes are on the crystal's structure and ground state.", "r²SCAN can give a metal moments that are too large, or that the real one lacks, and can choose the wrong order."], "caution": "The crystal's structure or ground state is in some doubt; see the notes after the results.", "structure": {"cell": {"a": 6.604, "b": 11.09, "c": 5.662}, "sites": [["Mn", "4a", 0, 0, 0.25], ["Pd", "8j", 0.198, 0.3855, 0], ["Te", "8j", 0.2776, 0.139, 0]], "relaxed_in": "r²SCAN", "starting_structure": "a calculated one from the Alexandria database"}, "values": {"band_gap_eV": 0.0}, "ground_state": {"method": "r²SCAN", "program": "dft", "energy_above_hull_meV_per_atom": 146, "band_gap_eV": 0.0, "band_gap_with_spin_orbit_eV": 0.0, "magnetic_order": "antiferromagnetic"}, "notes_on_the_results": {"notes": ["The remaining notes are on the crystal's structure and ground state.", "The crystal's relaxation moved far from the starting structure.", "A non-collinear magnetic order, of which none was calculated, is likely to be lower.", "In its magnetic order, a distortion strains the crystal by up to 0.5% and shifts atoms by up to 0.02 Å, which is averaged out in the structure that is given."]}, "run_times": {"this_property": ["HSE06 single point with band energies, 2 runs (20 atoms, 40 k-points, bands at 14 k-points, spin-polarised): 1.9 to 2.7 min each on 32 vCPUs (AMD EPYC).", "PBEsol+U single point, 2 runs (20 atoms, 8 k-points, spin-polarised): 16 s each on 4 vCPUs (AMD EPYC).", "PBEsol+U search for the lowest filling of the orbitals (20 atoms, 8 k-points, spin-polarised, light settings): 52 s on 4 vCPUs (AMD EPYC).", "Together these used 2.6 vCPU-hours."]}}